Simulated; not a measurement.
{"material": "amorphous SiO₂/largely crystalline HfO₂ with an oxide layer of 50% Li and 50% P", "family": "dipole layers between amorphous silica and largely crystalline hafnia", "design": {"dopant": "Li", "codopant": "P", "share": 50}, "added_cations_1e14_per_cm2": {"Li": 3.63, "P": 3.63}, "method": "Learned potentials made this structure. NEP89 quenched the two films, and PET-MAD relaxed them, and then, with every mass set to 25 u, melted the middle of the stack at 5000 K, held it at 3200 K for 4.5 ps, cooled it to 1400 K in 9 ps and then to 100 K, and relaxed it. r²SCAN at 500 eV (PAW, Γ point, dipole correction) then relaxed it for up to 12 steps, towards 0.12 eV/Å. Atoms tagged 0 stayed where the potentials put them, and those tagged 2 moved as one body. The undoped stacks' and crystalline oxides' values were calculated beforehand in the DFT code, with the same PAW files. A threshold shift is the vacuum step of a blank, which is the same stack with a layer of HfO₂, less this stack's. In trials with P alone, no chain of bonds joined the silica to the hafnia in 3 of 16 cells. The shift of such a cell is that of two separate faces with the oxide between them, and not of a bonded gate stack.", "check_against_measurements": "This method missed its check: for six elements, differences between mean shifts were 0.32 V off, where 0.25 was allowed and predicting no change gives 0.44. That supports a large change's direction, and not its size. The other quantities are unchecked. No measured shift was compared for Li. No measured shift was compared for P.", "limits": "There is no silicon channel, gate metal or fixed charge, and the layer was put at the interface by hand. The potentials have no explicit long-range electrostatics. PET-MAD's energies favour large dipoles more than r²SCAN's do, so it probably exaggerates differences between layers. The slab's free faces can set its gap. The melt's height is fixed by an assumed volume for each oxide, which the added thickness mostly repeats.", "note": "This is one small glass. Its step scatters from glass to glass by 0.6 to 1.2 V, depending on the layer, so only the mean of many is a prediction. A state's shares are as the DFT code divides it among the atoms, and another division would give other shares.", "zero_of_the_shifts": "The blank only adds HfO₂ to HfO₂, which should shift nothing, yet its vacuum step lies 0.26 ± 0.05 V from that of the stack with no layer, for an unknown cause. So the zero of these shifts is unsure by about that much, and those from the blank were mostly more negative than the measured ones.", "threshold_shift_of_all_cells_V": {"mean": -0.717, "standard_error": 0.1, "cells": 127, "mean_from_the_stack_with_no_layer": -0.445}, "r2SCAN": {"vacuum_step_hafnia_less_silica_eV": -1.122, "slab_gap_eV": 4.457, "highest_filled_state_shares": {"Si": 0.0, "O": 0.95, "Hf": 0.05, "Li": 0.0, "P": 0.0}, "lowest_empty_state_shares": {"Si": 0.0, "O": 0.39, "Hf": 0.61, "Li": 0.0, "P": 0.0}, "threshold_shift_V": -0.484, "largest_force_left_eV_per_angstrom": 0.056, "dopants": {"Li": {"effective_coordination_number": 2.74, "oxygen_bond_angstrom": 1.944, "share_of_its_oxygens_on_Si": 0.36, "share_of_its_oxygens_on_Hf": 0.82}, "P": {"effective_coordination_number": 3.94, "oxygen_bond_angstrom": 1.542, "share_of_its_oxygens_on_Si": 0.19, "share_of_its_oxygens_on_Hf": 0.75}}, "Si_O_Si_bridges": 44, "oxygens_on_one_Si": 8, "O_O_bonds": 0}, "structure_from_the_learned_potentials": {"cell_angstrom": [10.5, 10.5, 29.0], "elements": "Si Si O O Si O O Si O Si Si Si O O O O Si Si O O O O Si O O O O O Si O Si O O O O O Si O Si O Si O O O O O O O O O Si O Si Si Si Si O Si O O O O O Si Si O O O O O O Si O Hf O Hf O O O O O O O O O Hf O Hf Hf O O O O O O Hf Hf O Hf Hf O O O O O O Hf Hf O Hf Hf Hf O O Hf O Hf O O Hf O Hf O O Hf Hf O Hf O O O O O O Hf O O O O Hf O Hf O O Li P Li O P O P P Li Li O O O O O O O O O O", "tags": "01100001000110100010110101011010010101101011100000010111000111101101010122212111112121121221121211112112222111212221222222221211222111221122111111111111111111111111", "positions_angstrom": [[4.136, 7.156, 6.409], [9.623, 10.308, 13.141], [7.663, 2.187, 10.837], [8.192, 3.64, 8.727], [0.783, 10.255, 6.061], [3.46, 0.611, 9.093], [5.888, 6.121, 8.627], [4.236, 6.293, 11.74], [10.328, 5.417, 8.006], [1.398, 2.364, 6.554], [1.23, 7.497, 5.98], [5.196, 6.181, 14.61], [3.772, 5.621, 15.109], [1.045, 3.868, 6.13], [2.705, 2.813, 10.26], [9.166, 0.664, 8.926], [3.33, 0.616, 7.485], [4.938, 7.411, 9.024], [5.147, 6.615, 13.038], [4.761, 0.127, 6.946], [6.347, 2.333, 13.163], [0.294, 5.435, 12.036], [5.347, 4.935, 7.605], [0.45, 0.766, 12.913], [4.253, 4.158, 8.515], [6.787, 5.236, 16.898], [7.31, 9.97, 7.162], [1.392, 6.32, 9.857], [9.66, 8.232, 11.112], [4.71, 5.647, 6.29], [8.577, 3.379, 10.289], [0.608, 2.029, 7.935], [0.932, 1.259, 5.425], [1.057, 0.671, 10.084], [3.703, 7.352, 7.968], [4.366, 4.81, 11.111], [5.804, 9.42, 7.23], [5.174, 2.452, 10.547], [9.209, 5.673, 12.314], [8.168, 1.87, 6.78], [10.456, 1.546, 9.321], [9.794, 10.191, 6.657], [1.119, 0.57, 16.364], [5.701, 7.389, 15.6], [2.712, 6.464, 12.229], [0.265, 6.257, 5.537], [1.03, 7.616, 7.609], [5.348, 8.243, 6.162], [2.071, 10.156, 7.079], [5.714, 8.797, 8.734], [7.937, 3.423, 7.154], [10.09, 2.811, 10.254], [8.584, 0.428, 7.404], [2.567, 1.178, 10.35], [4.123, 3.599, 10.065], [1.321, 6.538, 11.462], [6.418, 3.913, 6.977], [10.377, 4.962, 6.443], [2.784, 7.264, 5.552], [4.547, 7.368, 10.578], [0.677, 8.013, 11.674], [8.442, 4.606, 11.353], [9.084, 5.811, 13.904], [0.256, 6.779, 8.774], [6.276, 1.866, 11.572], [8.679, 7.156, 11.841], [2.973, 2.084, 6.856], [9.683, 7.763, 9.53], [0.846, 8.879, 5.21], [9.242, 9.687, 11.653], [8.918, 4.305, 6.199], [6.661, 0.729, 13.59], [3.477, 0.234, 23.726], [10.097, 7.231, 22.263], [5.963, 1.982, 21.963], [3.334, 5.438, 19.673], [5.961, 5.481, 21.97], [5.855, 9.367, 18.163], [8.137, 8.878, 18.568], [4.695, 3.841, 20.099], [0.838, 6.991, 15.456], [2.268, 9.984, 14.095], [0.712, 8.98, 21.97], [2.157, 3.692, 19.767], [0.71, 5.482, 21.976], [2.501, 6.284, 16.496], [10.399, 2.03, 18.104], [2.184, 1.982, 23.355], [8.7, 1.829, 19.591], [8.726, 3.73, 23.731], [8.687, 1.987, 21.767], [10.006, 9.192, 14.255], [2.01, 0.7, 18.78], [3.44, 1.989, 21.771], [9.928, 0.23, 20.077], [10.097, 3.732, 22.26], [3.467, 2.049, 19.592], [4.378, 7.219, 20.076], [8.59, 5.428, 19.663], [5.737, 3.872, 18.234], [5.962, 8.981, 21.967], [2.847, 8.242, 16.487], [6.989, 6.368, 19.036], [3.438, 8.98, 21.774], [3.475, 3.731, 23.729], [8.684, 5.48, 21.774], [2.183, 5.48, 23.359], [3.603, 8.99, 19.649], [0.088, 8.898, 17.39], [10.309, 8.864, 19.286], [2.183, 8.98, 23.358], [1.068, 9.044, 15.684], [8.726, 0.234, 23.721], [8.724, 7.231, 23.733], [7.432, 8.98, 23.355], [9.813, 7.064, 20.091], [10.1, 0.232, 22.254], [6.285, 3.73, 23.78], [3.434, 5.48, 21.773], [7.434, 1.982, 23.351], [3.474, 7.23, 23.728], [4.85, 0.232, 22.256], [6.287, 0.233, 23.78], [1.034, 3.73, 23.786], [0.746, 4.093, 18.33], [7.432, 5.48, 23.358], [1.036, 4.632, 16.276], [9.788, 5.662, 15.814], [1.037, 0.232, 23.781], [1.034, 7.233, 23.79], [6.284, 7.232, 23.783], [6.227, 3.043, 16.241], [4.309, 0.272, 20.173], [1.789, 5.903, 18.451], [4.846, 3.731, 22.255], [8.686, 8.978, 21.772], [9.893, 3.702, 20.055], [8.517, 7.204, 16.223], [0.712, 1.983, 21.967], [4.847, 7.229, 22.257], [1.783, 8.565, 19.531], [6.939, 7.39, 17.33], [7.473, 3.516, 19.241], [9.581, 5.225, 17.896], [2.124, 3.152, 15.353], [2.002, 0.755, 13.276], [6.15, 1.162, 16.475], [8.308, 0.584, 13.659], [7.155, 10.091, 18.691], [4.244, 5.276, 17.893], [1.259, 1.383, 17.611], [7.013, 4.236, 15.713], [4.695, 9.221, 15.229], [8.658, 7.785, 14.317], [2.106, 2.655, 17.349], [8.484, 3.969, 15.548], [6.194, 0.278, 12.027], [2.807, 0.63, 11.889], [6.332, 4.95, 14.514], [7.162, 0.289, 20.056], [7.681, 0.776, 17.824], [5.943, 0.113, 14.858], [2.354, 2.04, 13.931], [4.8, 2.141, 18.166]]}, "structure_after_r2SCAN": {"cell_angstrom": [10.5, 10.5, 29.0], "elements": "Si Si O O Si O O Si O Si Si Si O O O O Si Si O O O O Si O O O O O Si O Si O O O O O Si O Si O Si O O O O O O O O O Si O Si Si Si Si O Si O O O O O Si Si O O O O O O Si O Hf O Hf O O O O O O O O O Hf O Hf Hf O O O O O O Hf Hf O Hf Hf O O O O O O Hf Hf O Hf Hf Hf O O Hf O Hf O O Hf O Hf O O Hf Hf O Hf O O O O O O Hf O O O O Hf O Hf O O Li P Li O P O P P Li Li O O O O O O O O O O", "tags": "01100001000110100010110101011010010101101011100000010111000111101101010122212111112121121221121211112112222111212221222222221211222111221122111111111111111111111111", "positions_angstrom": [[4.136, 7.156, 6.409], [9.594, 10.178, 13.084], [7.718, 2.119, 10.81], [8.192, 3.64, 8.727], [0.783, 10.255, 6.061], [3.46, 0.611, 9.093], [5.888, 6.121, 8.627], [4.117, 6.267, 11.66], [10.328, 5.417, 8.006], [1.398, 2.364, 6.554], [1.23, 7.497, 5.98], [4.928, 5.986, 14.438], [3.466, 5.476, 14.849], [1.045, 3.868, 6.13], [2.734, 2.736, 10.326], [9.166, 0.664, 8.926], [3.33, 0.616, 7.485], [4.938, 7.411, 9.024], [5.023, 6.61, 12.943], [4.761, 0.127, 6.946], [6.317, 2.185, 13.077], [0.145, 5.449, 12.052], [5.347, 4.935, 7.605], [0.492, 0.546, 12.94], [4.253, 4.158, 8.515], [6.408, 4.899, 16.635], [7.31, 9.97, 7.162], [1.34, 6.277, 9.871], [9.596, 8.238, 11.025], [4.71, 5.647, 6.29], [8.577, 3.344, 10.262], [0.608, 2.029, 7.935], [0.932, 1.259, 5.425], [1.042, 0.65, 10.085], [3.703, 7.352, 7.968], [4.305, 4.782, 11.079], [5.804, 9.42, 7.23], [5.239, 2.456, 10.46], [9.039, 5.687, 12.205], [8.168, 1.87, 6.78], [10.459, 1.542, 9.32], [9.794, 10.191, 6.657], [0.721, 0.287, 15.949], [5.4, 7.174, 15.44], [2.608, 6.407, 12.196], [0.265, 6.257, 5.537], [1.03, 7.616, 7.609], [5.348, 8.243, 6.162], [2.071, 10.156, 7.079], [5.714, 8.797, 8.734], [7.937, 3.423, 7.154], [10.106, 2.818, 10.248], [8.584, 0.428, 7.404], [2.564, 1.102, 10.367], [4.12, 3.558, 10.044], [1.208, 6.508, 11.466], [6.418, 3.913, 6.977], [10.377, 4.962, 6.443], [2.784, 7.264, 5.552], [4.446, 7.37, 10.54], [0.592, 7.995, 11.634], [8.332, 4.6, 11.247], [8.742, 5.764, 13.762], [0.256, 6.779, 8.774], [6.301, 1.791, 11.471], [8.574, 7.168, 11.692], [2.973, 2.084, 6.856], [9.666, 7.785, 9.45], [0.846, 8.879, 5.21], [9.205, 9.698, 11.552], [8.918, 4.305, 6.199], [6.66, 0.574, 13.429], [2.984, -0.227, 23.362], [9.603, 6.771, 21.899], [5.47, 1.522, 21.599], [2.911, 4.969, 19.366], [5.467, 5.02, 21.606], [5.495, 9.03, 17.736], [7.724, 8.534, 18.303], [4.266, 3.365, 19.722], [0.596, 6.711, 15.311], [2.296, 9.626, 14.013], [0.218, 8.519, 21.606], [1.727, 3.22, 19.474], [0.216, 5.022, 21.612], [2.201, 5.891, 16.345], [9.984, 1.629, 17.743], [1.69, 1.522, 22.991], [8.266, 1.437, 19.246], [8.232, 3.27, 23.367], [8.193, 1.526, 21.403], [9.87, 8.956, 14.114], [1.566, 0.214, 18.374], [2.946, 1.528, 21.407], [9.477, -0.154, 19.743], [9.603, 3.271, 21.896], [3.055, 1.561, 19.197], [3.859, 6.788, 19.659], [8.129, 4.998, 19.329], [5.315, 3.441, 17.873], [5.468, 8.52, 21.603], [2.516, 7.872, 16.797], [6.547, 6.004, 18.792], [2.944, 8.519, 21.41], [2.981, 3.271, 23.365], [8.19, 5.02, 21.41], [1.689, 5.02, 22.995], [3.046, 8.504, 19.056], [-0.286, 8.669, 17.142], [9.833, 8.467, 19.033], [1.689, 8.52, 22.994], [0.852, 8.714, 15.584], [8.232, -0.226, 23.357], [8.23, 6.771, 23.369], [6.938, 8.519, 22.991], [9.33, 6.625, 19.743], [9.606, -0.229, 21.89], [5.791, 3.27, 23.416], [2.941, 5.02, 21.409], [6.94, 1.522, 22.987], [2.981, 6.77, 23.364], [4.356, -0.228, 21.892], [5.793, -0.227, 23.416], [0.541, 3.269, 23.422], [0.342, 3.67, 18.063], [6.938, 5.02, 22.994], [0.73, 4.295, 16.014], [9.476, 5.386, 15.613], [0.543, -0.228, 23.417], [0.54, 6.773, 23.426], [5.79, 6.772, 23.419], [5.919, 2.713, 15.895], [3.789, -0.237, 19.743], [1.352, 5.483, 18.234], [4.352, 3.271, 21.891], [8.192, 8.517, 21.408], [9.446, 3.252, 19.713], [8.222, 6.905, 16.097], [0.218, 1.523, 21.603], [4.353, 6.769, 21.893], [1.245, 8.104, 19.301], [6.587, 7.086, 17.134], [7.023, 3.114, 18.902], [9.188, 4.805, 17.6], [1.857, 2.848, 15.206], [2.046, 0.451, 13.267], [5.738, 0.839, 16.209], [8.302, 0.494, 13.597], [6.736, 9.751, 18.346], [3.77, 4.798, 17.523], [0.834, 0.992, 17.262], [6.679, 3.949, 15.421], [4.638, 8.994, 14.665], [8.405, 7.683, 14.295], [1.729, 2.249, 17.103], [8.153, 3.731, 15.225], [6.241, 0.187, 11.839], [2.813, 0.413, 11.849], [5.982, 4.707, 14.26], [6.675, -0.061, 19.703], [7.322, 0.413, 17.492], [5.88, -0.158, 14.586], [2.47, 1.687, 13.966], [4.418, 1.689, 17.764]]}, "run_times": ["melt and quench of 2 cells with the learned potential PET-MAD, 64 runs (164 atoms): 2,331 to 5,961 s each on 4 vCPUs (AMD EPYC, Intel Xeon).", "r²SCAN relaxation, 128 runs (164 atoms): 110 to 1,378 s each on 16 vCPUs (AMD EPYC, Intel Xeon).", "HSE06 single point, 4 runs (164 atoms): 411 to 694 s each on 16 vCPUs (AMD EPYC, Intel Xeon)."]}